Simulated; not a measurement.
{"formula": "Bi2MgS4", "space_group": "C2/m", "property": "point defect", "of": {"defect": "S vacancy", "site": ["S", "4i", 0.1659, 0, 0.6766]}, "method": {"name": "DD-RSH-CAM supercell at one k-point, with the atoms held where r²SCAN left them after a search in PBEsol, and corrected for its size", "program": "VASP 6.6.1, with our DFT code for the band gap and the permittivities, and pydefect 0.10.1 for the correction", "known_error": "Seven anion vacancies' levels were 0.2 eV from measured ones on average."}, "notes": ["VASP then ran DD-RSH-CAM on seven of the defect's structures and on the perfect cell, with the atoms held. Those are the states that were stable in r²SCAN or might become so, and the hybrid hasn't tested any other charge. The valence-band top is the perfect cell's highest level, moved by r²SCAN's step from its k-point to the true top, and the gap of 2.4 eV is DD-RSH-CAM's by our DFT code. These values leave out spin–orbit coupling, which narrows the ground state's gap by 0.53 eV. DD-RSH-CAM's share of exact exchange falls from 100% at short range to 12% at long range, which is the inverse of the crystal's electronic permittivity, and is half way between at 0.4 Å.", "The remaining notes are on the crystal's structure and ground state.", "Without spin–orbit coupling, the gap in r²SCAN of a compound of Pb, Bi or Po can be far wider than the real one, as it is in PbTe and Bi₂Te₃.", "With spin–orbit coupling a gap in r²SCAN is usually too narrow, so it needn't be nearer the real one than the gap without."], "caution": "Some of these results are doubtful; see the notes after them.", "structure": {"cell": {"a": 12.774, "b": 3.919, "c": 15.033, "beta": 114.83}, "sites": [["Bi", "4i", 0.222, 0, 0.37], ["Bi", "4i", 0.3532, 0, 0.1367], ["Mg", "2a", 0, 0, 0], ["Mg", "2c", 0, 0, 0.5], ["S", "4i", 0.0099, 0, 0.1717], ["S", "4i", 0.1659, 0, 0.6766], ["S", "4i", 0.3441, 0, 0.9605], ["S", "4i", 0.3936, 0, 0.5476]], "relaxed_in": "r²SCAN", "starting_structure": "a calculated one from the Open Quantum Materials Database"}, "values": {"host_band_gap_eV": 2.45, "stable_charges": [2, 0], "further_charges_may_be_stable": true, "transition_levels": [{"charges": "+2/0", "above_valence_band_eV": 1.45, "below_conduction_band_eV": 1.0}]}, "ground_state": {"method": "r²SCAN", "program": "our DFT code", "energy_above_hull_meV_per_atom": 0, "magnetic_order": "none"}, "notes_on_the_results": {"notes": ["Charges from +2 to −4 were calculated, in a supercell of 70 atoms whose images lie 11.7 Å apart. There, at one mean-value k-point, away from Γ, VASP relaxed 24 defect structures with PBEsol, and then, with r²SCAN, the best at each charge that the defect held. A relaxation stops, often at its first step in the second functional, once it is predicted to gain under 4 meV more in the first or 8 meV in the second, and that gain is counted. One that runs out of steps may have up to 50 meV left. The size correction (after Kumagai and Oba) uses a static permittivity taken as 22 to 59 by axis. In our DFT code's perturbation theory with r²SCAN a polar vibration is too near zero in frequency to fix the permittivity, and that vibration is taken as real and very soft. Of three sites it is on the one that is lowest at a charge of +2, by 0.26 and 0.35 eV in PBEsol. Its other charges were started only there, and on another site its levels may differ. Of the four sites that S has, only three were calculated.", "The study in r²SCAN has these doubts. A charge more negative than −2 would be unusual for this defect, and isn't counted. Whether a charge more negative than 0 is stable isn't known, since that turns on an energy that this method can't give. The hybrid ran only on its structures, so a level beside a charge of −4 isn't settled here either.", "As the Fermi level rises through the gap, the defect's charge seems to go from +2 to 0, then −4. (+2/0) lies 1.45 eV above the valence-band top and 1.00 eV below the conduction-band bottom. It takes more than one electron at once (negative U), and there the charge +1 lies 0.20 eV higher. (0/−4) isn't settled, and came out 1.93 eV above the valence-band top and 0.51 eV below the conduction-band bottom. It takes more than one electron at once (negative U), and there the charge −1 lies 0.32 eV higher, −2 lies 0.11 eV higher and −3 lies 0.22 eV higher.", "Counting from the valence-band top, the study from r²SCAN's energies, in HSE06's gap of 2.3 eV, has (+2/0) at 1.31 eV; (0/−4) at 1.82 eV. That puts (+2/0) 1.02 eV and (0/−4) 0.51 eV below HSE06's conduction-band bottom. Not all of that study's levels are settled.", "At a charge of +2, its nearest Mg (at first 2.61 Å away) moves about 0.4 Å outwards, and its 2 nearest Bi (at first 2.69 Å away) move about 0.2 Å outwards. At a charge of 0, its nearest Mg (at first 2.61 Å away) moves about 0.35 Å outwards, and its 2 nearest Bi (at first 2.69 Å away) move about 0.25 Å inwards. At a charge of −4, one Bi atom nearby moves 2.7 Å, into the empty site, and then has 3 Bi at 2.93 to 3.22 Å and 1 Mg at 2.98 Å.", "At a charge of −4 the defect has more electrons than its kind usually holds. The extra electrons may be trapped on the host's atoms beside it, and no run shows whether they would be lower if trapped far away.", "At a charge of −4 it has in effect become Bi on S's site beside a vacancy of Bi. No barrier to that change was calculated, so a plain vacancy may persist, with other levels. Only the nearest neighbours are listed, so longer bonds may be left out."]}, "run_times": {"this_property": ["Our DFT code, r²SCAN DFPT permittivity and Born charges with their ground state (14 atoms, 54 k-points, further k-points of its own for the field's response): 37 s on 16 vCPUs (AMD EPYC).", "Our DFT code, RPA@r²SCAN dielectric matrix at one q-point with its ground state (14 atoms, 3 k-points, 1,424 empty bands, 150 eV screening cutoff): 32 s on 16 vCPUs (AMD EPYC).", "Our DFT code, DD-RSH-CAM single point (14 atoms, 36 k-points): 1.9 min on 16 vCPUs (AMD EPYC).", "Our DFT code, DD-RSH-CAM's screened stand-in single point with band energies (14 atoms, 36 k-points, bands at 6 k-points): 2.8 min on 16 vCPUs (AMD EPYC).", "Our DFT code, r²SCAN single point (14 atoms, 36 k-points): 9 s on 4 vCPUs (AMD EPYC).", "Our DFT code, r²SCAN single point (14 atoms, 144 k-points): 7 s on 16 vCPUs (AMD EPYC).", "Our DFT code, HSE06 single point with band energies (14 atoms, 36 k-points, bands at 6 k-points): 2.5 min on 16 vCPUs (AMD EPYC).", "Our DFT code, r²SCAN single point with band energies (14 atoms, 64 k-points, bands at 4 k-points): 16 s on 4 vCPUs (AMD EPYC).", "Our DFT code, r²SCAN DFPT Γ-point phonons, permittivity and Born charges with their ground state (14 atoms, 54 k-points, further k-points of its own for the field's response): 65 s on 16 vCPUs (AMD EPYC).", "Our DFT code, r²SCAN DFPT Γ-point phonons with their ground state (14 atoms, 225 k-points): 88 s on 16 vCPUs (AMD EPYC).", "pydefect, finite-size charge corrections, 32 runs: 2 to 3 s each on 4 vCPUs, summing to 74 s.", "Its runs, timed or not, include those on the perfect crystal, and the semilocal search for the defect's structures."]}}